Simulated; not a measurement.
{"series": "Loss of a proton from Sr(II) with 1 × catecholate, at a net charge of q", "what_changes": "the net charge q, by protons", "about": "These values are gathered from the members' own records, and the series may have further members that aren't given here. A pair of members is compared in the methods that have both. The methods disagree on it if two put it in opposite orders, each by more than any stated margin, and it's otherwise too close to tell if one is within that margin. Signs are counted likewise. A percentage is null where the mean size is within the margin. Agreement between methods doesn't show that they're right.", "quantities": [{"quantity": "pKa, with 12 outer waters", "methods_and_checks": ["Single points in def2-TZVPD and SMD water, with any CCSD(T) in a local approximation (DLPNO) and near its basis limit, on B3LYP-D4's structures and vibrations of the lowest forms that a learned potential proposed, at 25 °C. Any CCSD(T) has ωB97M-V's outer waters. All methods share their arrangements, which scatter by about 6 kJ/mol a solute, so small differences between members may be chance. Against 183 pKa values of complexes and oxoacids that were measured, or follow from measured constants, ωB97M-V's values with 12 outer waters were 1.6 powers of ten off on average (26% of their mean size), with a mean error of −0.3. The other methods' average misses were: PBE0-D3(BJ) 2.2, r²SCAN-D4 2.6, CCSD(T) 2.1 (on 81). Between like-charged cases that differ only in the ion or the ligand, the 1548 changes were off by 55% of their measured mean size, and 90% of the 1221 of a power of ten or more had the right sign. Within one oxidation state, the 563 changes were off by 80% of their measured mean size, and 85% of the 362 of a power of ten or more had the right sign. The check of ωB97M-V, whose marks were 2 powers of ten, 50% and 85%, was missed. "], "members": [{"member": "q = +1", "note": "[Sr(C₆H₅O₂)(H₂O)₇]⁺ ⇌ [Sr(C₆H₄O₂)(H₂O)₆] + H₂O + H⁺.", "ωB97M-V": 7.2, "PBE0-D3(BJ)": 5.8, "r²SCAN-D4": 4.3}, {"member": "q = 0", "note": "[Sr(C₆H₄O₂)(H₂O)₆] ⇌ [Sr(C₆H₄O₂)(OH)(H₂O)₅]⁻ + H⁺. Its record lists a doubt.", "ωB97M-V": 14.4, "PBE0-D3(BJ)": 13.2, "r²SCAN-D4": 11.9}], "agreement": {"margin": 0.5, "all methods": {"on_each_member's_sign": {"agree": 2, "disagree": 0}, "on_each_pair's_order": {"agree": 1, "disagree": 0}}, "PBE0-D3(BJ) against ωB97M-V": {"on_each_member's_sign": {"agree": 2, "disagree": 0}, "on_each_pair's_order": {"agree": 1, "disagree": 0}, "mean_difference": -1.3, "mean_absolute_difference_as_percent_of_the_mean_size": 12.0, "mean_absolute_difference_in_changes_between_members_as_percent_of_their_mean_size": 2.8}, "r²SCAN-D4 against ωB97M-V": {"on_each_member's_sign": {"agree": 2, "disagree": 0}, "on_each_pair's_order": {"agree": 1, "disagree": 0}, "mean_difference": -2.7, "mean_absolute_difference_as_percent_of_the_mean_size": 25.0, "mean_absolute_difference_in_changes_between_members_as_percent_of_their_mean_size": 5.6}}}, {"quantity": "pKa, with no outer waters", "methods_and_checks": ["Single points in def2-TZVPD and SMD water, with any CCSD(T) in a local approximation (DLPNO) and near its basis limit, on B3LYP-D4's structures and vibrations of the lowest forms that a learned potential proposed, at 25 °C. Each species' form was chosen by ωB97M-V, allowing for outer waters, and so needn't be its lowest without them, or in another method. Against 184 pKa values of complexes and oxoacids that were measured, or follow from measured constants, ωB97M-V's values with no outer waters were 3.7 powers of ten off on average (61% of their mean size), with a mean error of −1.6. The other methods' average misses were: PBE0-D3(BJ) 3.7, r²SCAN-D4 3.6, LC-ωPBE-D3(BJ) 3.8, CCSD(T) 4.3 (on 98). Between like-charged cases that differ only in the ion or the ligand, the 1583 changes were off by 91% of their measured mean size, and 87% of the 1256 of a power of ten or more had the right sign. Within one oxidation state, the 564 changes were off by 118% of their measured mean size, and 85% of the 363 of a power of ten or more had the right sign. The check of ωB97M-V, whose marks were 2 powers of ten, 50% and 85%, was missed. "], "members": [{"member": "q = +1", "note": "[Sr(C₆H₅O₂)(H₂O)₇]⁺ ⇌ [Sr(C₆H₄O₂)(H₂O)₆] + H₂O + H⁺.", "ωB97M-V": 10.5, "PBE0-D3(BJ)": 12.0, "r²SCAN-D4": 10.7, "LC-ωPBE-D3(BJ)": 12.7}, {"member": "q = 0", "note": "[Sr(C₆H₄O₂)(H₂O)₆] + H₂O ⇌ [Sr(C₆H₄O₂)(OH)(H₂O)₆]⁻ + H⁺. Its record lists a doubt.", "ωB97M-V": 16.3, "PBE0-D3(BJ)": 18.3, "r²SCAN-D4": 15.9, "LC-ωPBE-D3(BJ)": 19.5}], "agreement": {"margin": 0.5, "all methods": {"on_each_member's_sign": {"agree": 2, "disagree": 0}, "on_each_pair's_order": {"agree": 1, "disagree": 0}}, "PBE0-D3(BJ) against ωB97M-V": {"on_each_member's_sign": {"agree": 2, "disagree": 0}, "on_each_pair's_order": {"agree": 1, "disagree": 0}, "mean_difference": 1.75, "mean_absolute_difference_as_percent_of_the_mean_size": 13.1, "mean_absolute_difference_in_changes_between_members_as_percent_of_their_mean_size": 8.6}, "r²SCAN-D4 against ωB97M-V": {"on_each_member's_sign": {"agree": 2, "disagree": 0}, "on_each_pair's_order": {"agree": 1, "disagree": 0}, "mean_difference": -0.1, "mean_absolute_difference_as_percent_of_the_mean_size": 2.2, "mean_absolute_difference_in_changes_between_members_as_percent_of_their_mean_size": 10.3}, "LC-ωPBE-D3(BJ) against ωB97M-V": {"on_each_member's_sign": {"agree": 2, "disagree": 0}, "on_each_pair's_order": {"agree": 1, "disagree": 0}, "mean_difference": 2.7, "mean_absolute_difference_as_percent_of_the_mean_size": 20.1, "mean_absolute_difference_in_changes_between_members_as_percent_of_their_mean_size": 17.2}}}]}